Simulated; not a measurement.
{"formula": "CoGeAsO6", "space_group": "C2/c", "property": "band gap and magnetic moments under pressure", "method": {"name": "r²SCAN+U (U = 2.3 eV on Co), from cells of slightly less and more volume with the shape and atoms relaxed, at 0 K", "program": "dft", "known_error": "In our tests of r²SCAN on nine mostly stiff crystals without moments, the gap's dE/d ln V was on average 1.0 eV from the measured one and its dE/dP 7 meV per GPa, though a soft crystal's error per GPa can be many times that, and those tests say nothing of a magnet's slopes."}, "notes": ["The remaining notes are on the crystal's structure and ground state.", "The crystal's structure is within 0.1 Å of space group P-31c.", "In our tests on oxides, the gap in r²SCAN with a U missed measured ones by 0.5 eV on average, and was about as often too wide as too narrow.", "r²SCAN+U can choose the wrong magnetic order, or give one to a crystal that really has none.", "With a U, an order of the d orbitals can distort a crystal far more than it really does."], "caution": "Some of these results are doubtful; see the notes after them.", "values": {"gap_slope_with_pressure_meV_per_GPa": null, "gap_slope_with_log_volume_eV": null, "least_direct_gap_slope_with_log_volume_eV": null, "log_moment_slope_with_log_volume": -0.05, "hydrostatic_bulk_modulus_GPa": 199}, "structure": {"cell": {"a": 4.775, "b": 8.328, "c": 8.666, "beta": 90.14}, "sites": [["Co", "4a", 0, 0, 0], ["Ge", "4e", 0, 0.3333, 0.25], ["As", "4e", 0, 0.6663, 0.25], ["O", "8f", 0.15, 0.4964, 0.8666], ["O", "8f", 0.1691, 0.1776, 0.8664], ["O", "8f", 0.1823, 0.1736, 0.3661]], "relaxed_in": "r²SCAN+U (U = 2.3 eV on Co)", "starting_structure": "a calculated one from the Alexandria database"}, "ground_state": {"method": "r²SCAN+U", "program": "dft", "energy_above_hull_meV_per_atom": 79, "band_gap_eV": 0.97, "magnetic_order": "antiferromagnetic", "kind_of_order_is_decided_in_this_method": false}, "notes_on_the_results": {"notes": ["With 2% less and more volume (steps of 0.02 in ln V), and the shape and atoms relaxed, in the same magnetic order, the pressure changes by +4.19 and −3.77 GPa, which is a bulk modulus of 199 GPa. Each 1% of volume changes a by 0.24%, b by 0.25% and c by 0.51%, and the angles too.", "The r²SCAN+U gap changes by +59 meV when squeezed and by −67 meV when stretched. Those make no single slope. The squeezed side alone gives a dE/d ln V of −2.93 eV and the stretched side −3.34, and neither counts as a result.", "The least direct gap changes by +59 meV when squeezed and by −67 meV when stretched. Those make no single slope. The squeezed side alone gives a dE/d ln V of −2.93 eV and the stretched side −3.34, and neither counts as a result.", "The integral of the spin density's size, which is 0.43 μB per atom, changes by +0.09% when squeezed and by −0.12% when stretched, so d ln m/d ln V is −0.05.", "Its elastic constants didn't settle whether the structure is mechanically stable, and these results are for it with its symmetry kept.", "The remaining notes are on the crystal's structure and ground state.", "The crystal's relaxation began in space group P-31c with 18 atoms in the primitive cell, and didn't keep that symmetry.", "Another structure of this formula, one from our own calculations in space group P4_2nm, lies 65 meV per atom below the crystal."]}, "run_times": {"this_property": ["r²SCAN+U relaxation in a fixed cell, 7 runs (18 atoms, 256 k-points, spin-polarised): from 55 s (2 steps) to 2.5 min (4 steps) on 16 vCPUs, summing to 11 min.", "r²SCAN+U single point with band energies, 3 runs (18 atoms, 256 k-points, spin-polarised): from 45 s to 70 s (both of those: bands at 92 k-points) on 16 vCPUs (Intel Xeon), summing to 2.9 min.", "Together these used 3.7 vCPU-hours."]}}